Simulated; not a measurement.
{"material": "amorphous SiO₂/largely crystalline HfO₂ with an oxide layer of 75% Mo and 25% V", "family": "dipole layers between amorphous silica and largely crystalline hafnia", "design": {"dopant": "V", "codopant": "Mo", "share": 75}, "added_cations_1e14_per_cm2": {"Mo": 5.44, "V": 1.81}, "method": "Learned potentials made this structure. NEP89 quenched the two films, and PET-MAD relaxed them, and then, with every mass set to 25 u, melted the middle of the stack at 5000 K, held it at 3200 K for 4.5 ps, cooled it to 1400 K in 9 ps and then to 100 K, and relaxed it. r²SCAN at 500 eV (PAW, Γ point, dipole correction) then relaxed it for up to 12 steps, towards 0.12 eV/Å. Atoms tagged 0 stayed where the potentials put them, and those tagged 2 moved as one body. The undoped stacks' and crystalline oxides' values were calculated beforehand in the DFT code, with the same PAW files. A threshold shift is the vacuum step of a blank, which is the same stack with a layer of HfO₂, less this stack's.", "check_against_measurements": "This method missed its check: for six elements, differences between mean shifts were 0.32 V off, where 0.25 was allowed and predicting no change gives 0.44. That supports a large change's direction, and not its size. The other quantities are unchecked. No measured shift was compared for Mo. No measured shift was compared for V.", "limits": "There is no silicon channel, gate metal or fixed charge, and the layer was put at the interface by hand. The potentials have no explicit long-range electrostatics. PET-MAD's energies favour large dipoles more than r²SCAN's do, so it probably exaggerates differences between layers. The slab's free faces can set its gap. The melt's height is fixed by an assumed volume for each oxide, which the added thickness mostly repeats.", "note": "This is one small glass. Its step scatters from glass to glass by 0.6 to 1.2 V, depending on the layer, so only the mean of many is a prediction. A state's shares are as the DFT code divides it among the atoms, and another division would give other shares.", "zero_of_the_shifts": "The blank only adds HfO₂ to HfO₂, which should shift nothing, yet its vacuum step lies 0.26 ± 0.05 V from that of the stack with no layer, for an unknown cause. So the zero of these shifts is unsure by about that much, and those from the blank were mostly more negative than the measured ones. This layer's mean shift is negative from the blank and positive from the stack with no layer, so the calculation doesn't show which way it moves a threshold.", "threshold_shift_of_all_cells_V": {"mean": -0.216, "standard_error": 0.086, "cells": 121, "mean_from_the_stack_with_no_layer": 0.033}, "r2SCAN": {"vacuum_step_hafnia_less_silica_eV": -0.717, "slab_gap_eV": 2.309, "highest_filled_state_shares": {"O": 0.95, "Si": 0.0, "Hf": 0.05, "V": 0.0, "Mo": 0.0}, "lowest_empty_state_shares": {"O": 0.36, "Si": 0.0, "Hf": 0.01, "V": 0.11, "Mo": 0.52}, "threshold_shift_V": -0.679, "largest_force_left_eV_per_angstrom": 0.426, "dopants": {"Mo": {"effective_coordination_number": 3.85, "oxygen_bond_angstrom": 1.785, "share_of_its_oxygens_on_Si": 0.13, "share_of_its_oxygens_on_Hf": 0.39}, "V": {"effective_coordination_number": 3.47, "oxygen_bond_angstrom": 1.718, "share_of_its_oxygens_on_Si": 0.33, "share_of_its_oxygens_on_Hf": 0.33}}, "Si_O_Si_bridges": 45, "oxygens_on_one_Si": 6, "O_O_bonds": 0}, "structure_from_the_learned_potentials": {"cell_angstrom": [10.5, 10.5, 31.0], "elements": "O O Si O Si O O O O O Si Si O O O O O O O Si O O Si O O O O O Si O O O O Si O Si O Si O O Si O O O Si O O O Si O Si Si Si Si Si O O O O O O O O O Si Si Si Si O Si O Si O O O Hf O O O O O O O Hf Hf O O O O O Hf Hf O O O O O O Hf Hf O O Hf O Hf O O Hf Hf O Hf Hf O O Hf O Hf O O Hf O O O O O O Hf O Hf O O Hf O O O Hf O Hf Hf O O Hf Hf O O O V O O O Mo Mo O O O Mo O O O O Mo O O O O O Mo O O O V Mo O O O", "tags": "1110110010000111110001001100101010111010100110110100000000110000011111112122121211122221112122111121111112211221122212222121222211221112112221121111111111111111111111111111111", "positions_angstrom": [[1.894, 3.912, 12.096], [10.225, 4.211, 9.66], [2.305, 0.486, 9.652], [2.556, 7.418, 8.904], [0.533, 1.55, 14.523], [3.614, 6.064, 17.982], [2.048, 0.667, 8.077], [3.734, 3.728, 6.143], [1.63, 9.564, 10.03], [0.396, 8.59, 7.859], [4.088, 7.032, 8.553], [5.14, 9.681, 7.024], [4.251, 5.845, 7.466], [1.234, 1.715, 13.085], [5.222, 10.477, 12.24], [8.938, 4.428, 12.121], [0.079, 7.459, 10.079], [1.069, 6.343, 12.103], [7.866, 5.01, 7.754], [4.957, 4.532, 6.828], [5.914, 10.472, 8.226], [8.187, 0.029, 9.548], [1.022, 4.642, 8.717], [4.654, 8.32, 7.763], [6.234, 1.658, 10.543], [6.413, 8.943, 10.405], [7.579, 8.41, 8.055], [7.849, 2.363, 8.493], [7.913, 5.655, 12.469], [9.134, 9.117, 5.982], [9.987, 2.556, 15.286], [1.551, 3.405, 7.805], [7.549, 4.246, 10.07], [1.189, 8.236, 9.207], [7.615, 9.589, 12.71], [10.364, 7.341, 11.675], [5.333, 7.892, 12.389], [7.139, 3.821, 8.573], [3.68, 5.854, 11.901], [9.204, 5.132, 5.611], [2.199, 5.354, 11.471], [6.347, 9.361, 5.949], [3.873, 10.435, 6.351], [2.103, 5.12, 9.838], [6.195, 9.214, 11.996], [7.524, 7.031, 5.868], [6.434, 5.697, 11.799], [1.656, 1.698, 10.521], [2.306, 0.413, 6.493], [3.896, 0.48, 9.981], [7.704, 5.474, 6.206], [7.001, 9.549, 9.049], [0.225, 5.644, 5.999], [2.143, 3.384, 6.263], [7.676, 8.526, 6.429], [5.615, 3.677, 8.044], [6.231, 4.824, 5.799], [2.024, 1.841, 5.76], [4.947, 6.722, 9.876], [8.908, 2.164, 10.852], [0.423, 7.21, 5.543], [0.58, 5.734, 7.592], [1.295, 9.807, 5.827], [1.266, 4.502, 5.434], [0.193, 8.676, 6.267], [5.093, 6.546, 11.492], [9.014, 3.776, 10.648], [7.75, 1.532, 9.902], [4.443, 8.553, 17.443], [4.816, 1.118, 11.174], [3.792, 2.123, 11.955], [2.173, 2.346, 11.928], [9.188, 6.849, 23.731], [0.446, 2.921, 21.743], [7.439, 9.602, 25.505], [5.691, 8.313, 25.125], [4.004, 0.221, 21.744], [2.193, 4.329, 23.542], [3.889, 8.132, 21.666], [3.943, 1.919, 25.564], [4.412, 10.169, 19.1], [7.288, 7.695, 18.169], [9.214, 7.896, 19.762], [9.195, 3.07, 25.129], [0.44, 0.485, 24.031], [5.697, 4.321, 23.545], [0.444, 1.919, 25.558], [7.428, 0.219, 21.896], [0.506, 0.206, 21.904], [7.438, 2.907, 21.656], [9.189, 8.314, 25.124], [9.192, 9.301, 21.405], [3.936, 9.603, 25.499], [7.44, 7.161, 25.552], [3.893, 2.928, 21.564], [6.542, 10.025, 16.993], [3.95, 5.421, 21.877], [5.572, 7.822, 19.931], [7.44, 5.73, 24.025], [7.595, 1.43, 20.147], [9.32, 0.154, 19.984], [2.085, 2.66, 19.839], [5.68, 9.31, 21.388], [9.237, 2.669, 19.973], [2.226, 9.309, 21.435], [3.938, 7.163, 25.551], [3.94, 4.358, 25.497], [2.15, 4.041, 21.452], [0.387, 1.491, 20.25], [0.436, 9.604, 25.496], [3.939, 5.732, 24.025], [7.365, 6.692, 20.237], [7.396, 5.439, 21.907], [7.445, 1.917, 25.566], [3.941, 0.485, 24.037], [0.442, 4.36, 25.493], [3.963, 6.564, 20.199], [5.694, 9.572, 23.547], [2.191, 6.852, 23.727], [5.695, 3.067, 25.132], [2.193, 1.599, 23.743], [2.067, 0.073, 19.797], [5.69, 6.846, 23.735], [0.494, 8.173, 21.552], [2.188, 9.575, 23.541], [9.193, 4.324, 23.542], [2.194, 3.071, 25.127], [5.694, 1.596, 23.75], [3.826, 1.524, 20.023], [2.109, 5.496, 20.04], [9.191, 1.6, 23.745], [7.442, 0.482, 24.038], [0.39, 5.439, 21.908], [9.11, 5.469, 20.014], [5.708, 5.321, 19.942], [2.19, 8.315, 25.121], [3.582, 2.157, 17.904], [5.697, 3.938, 21.422], [0.44, 5.734, 24.02], [7.445, 4.358, 25.5], [9.185, 9.575, 23.545], [9.156, 4.054, 21.467], [0.359, 6.619, 20.23], [0.441, 7.164, 25.547], [7.547, 5.498, 14.054], [8.825, 6.914, 12.012], [9.24, 9.424, 13.5], [7.44, 8.148, 21.64], [6.702, 10.071, 19.649], [9.659, 9.038, 16.982], [2.906, 9.306, 18.171], [8.857, 2.628, 16.845], [5.713, 2.28, 19.918], [2.353, 8.052, 19.639], [1.849, 1.833, 15.51], [6.42, 4.134, 14.69], [7.343, 2.997, 15.849], [8.078, 1.534, 17.968], [9.013, 8.268, 14.508], [9.13, 4.08, 17.614], [2.078, 6.181, 17.134], [10.45, 8.821, 12.349], [5.04, 4.741, 15.447], [2.303, 0.088, 17.224], [2.046, 8.044, 17.042], [0.364, 1.806, 17.955], [9.156, 7.555, 17.595], [10.135, 0.204, 14.395], [8.852, 6.508, 16.31], [0.334, 6.539, 18.106], [6.041, 9.166, 18.206], [1.951, 2.375, 17.271], [5.94, 3.178, 13.389], [1.684, 4.106, 17.273], [2.228, 5.918, 15.486]]}, "structure_after_r2SCAN": {"cell_angstrom": [10.5, 10.5, 31.0], "elements": "O O Si O Si O O O O O Si Si O O O O O O O Si O O Si O O O O O Si O O O O Si O Si O Si O O Si O O O Si O O O Si O Si Si Si Si Si O O O O O O O O O Si Si Si Si O Si O Si O O O Hf O O O O O O O Hf Hf O O O O O Hf Hf O O O O O O Hf Hf O O Hf O Hf O O Hf Hf O Hf Hf O O Hf O Hf O O Hf O O O O O O Hf O Hf O O Hf O O O Hf O Hf Hf O O Hf Hf O O O V O O O Mo Mo O O O Mo O O O O Mo O O O O O Mo O O O V Mo O O O", "tags": "1110110010000111110001001100101010111010100110110100000000110000011111112122121211122221112122111121111112211221122212222121222211221112112221121111111111111111111111111111111", "positions_angstrom": [[1.92, 3.802, 12.121], [10.233, 4.204, 9.662], [2.313, 0.462, 9.663], [2.556, 7.418, 8.904], [0.76, 1.128, 14.659], [4.142, 4.981, 18.098], [2.048, 0.667, 8.077], [3.734, 3.728, 6.143], [1.619, 9.551, 10.037], [0.396, 8.59, 7.859], [4.088, 7.032, 8.553], [5.14, 9.681, 7.024], [4.251, 5.845, 7.466], [1.4, 1.591, 13.254], [5.292, 10.418, 12.252], [8.934, 4.347, 12.133], [0.112, 7.403, 10.061], [1.048, 6.199, 12.086], [7.866, 5.01, 7.754], [4.957, 4.532, 6.828], [5.914, 10.472, 8.226], [8.198, 0.02, 9.528], [1.022, 4.642, 8.717], [4.654, 8.32, 7.763], [6.25, 1.62, 10.55], [6.45, 8.923, 10.413], [7.579, 8.41, 8.055], [7.849, 2.363, 8.493], [7.922, 5.587, 12.452], [9.134, 9.117, 5.982], [10.252, 2.118, 15.506], [1.551, 3.405, 7.805], [7.562, 4.238, 10.07], [1.189, 8.236, 9.207], [7.634, 9.375, 12.796], [10.374, 7.216, 11.641], [5.316, 7.824, 12.362], [7.139, 3.821, 8.573], [3.68, 5.765, 11.903], [9.204, 5.132, 5.611], [2.209, 5.238, 11.476], [6.347, 9.361, 5.949], [3.873, 10.435, 6.351], [2.122, 5.067, 9.838], [6.226, 9.124, 12.014], [7.524, 7.031, 5.868], [6.417, 5.614, 11.84], [1.68, 1.621, 10.608], [2.306, 0.413, 6.493], [3.905, 0.426, 10.002], [7.704, 5.474, 6.206], [7.001, 9.549, 9.049], [0.225, 5.644, 5.999], [2.143, 3.384, 6.263], [7.676, 8.526, 6.429], [5.615, 3.677, 8.044], [6.231, 4.824, 5.799], [2.024, 1.841, 5.76], [4.942, 6.679, 9.877], [8.924, 2.137, 10.83], [0.423, 7.21, 5.543], [0.58, 5.734, 7.592], [1.295, 9.807, 5.827], [1.266, 4.502, 5.434], [0.193, 8.676, 6.267], [5.085, 6.467, 11.49], [9.026, 3.746, 10.641], [7.761, 1.516, 9.892], [4.96, 7.469, 17.59], [4.848, 1.047, 11.189], [3.852, 2.047, 12.003], [2.23, 2.238, 12.02], [9.724, 5.737, 23.849], [0.97, 1.836, 21.867], [7.975, 8.49, 25.623], [6.227, 7.201, 25.243], [4.533, -0.862, 21.848], [2.729, 3.217, 23.66], [4.438, 7.047, 21.781], [4.478, 0.807, 25.682], [4.951, 9.093, 19.211], [7.844, 6.597, 18.247], [9.748, 6.847, 19.885], [9.731, 1.958, 25.248], [0.976, -0.627, 24.149], [6.232, 3.209, 23.663], [0.98, 0.807, 25.676], [7.961, -0.854, 21.991], [1.047, -0.889, 22.005], [7.977, 1.815, 21.757], [9.725, 7.202, 25.242], [9.72, 8.232, 21.511], [4.472, 8.491, 25.617], [7.976, 6.049, 25.67], [4.44, 1.842, 21.695], [7.084, 8.94, 17.117], [4.474, 4.336, 21.981], [6.127, 6.754, 20.034], [7.976, 4.618, 24.143], [8.129, 0.38, 20.237], [9.829, -0.901, 20.087], [2.635, 1.578, 19.995], [6.22, 8.237, 21.502], [9.769, 1.606, 20.06], [2.767, 8.222, 21.545], [4.474, 6.051, 25.669], [4.476, 3.246, 25.615], [2.686, 2.963, 21.567], [0.917, 0.41, 20.374], [0.972, 8.492, 25.614], [4.475, 4.62, 24.143], [7.906, 5.618, 20.372], [7.91, 4.344, 22.021], [7.98, 0.805, 25.684], [4.477, -0.627, 24.155], [0.978, 3.248, 25.611], [4.502, 5.498, 20.314], [6.23, 8.46, 23.665], [2.727, 5.74, 23.845], [6.231, 1.955, 25.25], [2.729, 0.487, 23.861], [2.607, -1.028, 19.873], [6.226, 5.733, 23.853], [1.026, 7.098, 21.694], [2.724, 8.463, 23.659], [9.729, 3.212, 23.66], [2.729, 1.959, 25.245], [6.23, 0.484, 23.868], [4.376, 0.456, 20.134], [2.635, 4.416, 20.132], [9.727, 0.488, 23.864], [7.978, -0.63, 24.156], [0.949, 4.349, 22.027], [9.658, 4.429, 20.202], [6.244, 4.25, 20.058], [2.725, 7.203, 25.239], [4.079, 1.096, 18.011], [6.231, 2.857, 21.54], [0.976, 4.622, 24.138], [7.981, 3.246, 25.618], [9.72, 8.463, 23.663], [9.7, 2.967, 21.589], [0.898, 5.567, 20.374], [0.977, 6.052, 25.665], [7.704, 5.529, 14.063], [8.817, 6.819, 11.904], [9.259, 9.149, 13.585], [7.973, 7.07, 21.765], [7.236, 9.01, 19.751], [10.222, 8.063, 17.206], [3.411, 8.255, 18.264], [8.973, 2.217, 16.883], [6.246, 1.223, 20.017], [2.882, 6.97, 19.782], [2.06, 0.961, 15.636], [6.669, 4.223, 14.914], [7.491, 3.007, 16.122], [8.435, 0.883, 17.864], [9.076, 7.993, 14.615], [9.582, 3.349, 17.948], [2.558, 5.066, 17.34], [10.471, 8.642, 12.403], [5.399, 5.021, 15.665], [2.932, -0.957, 17.243], [2.55, 6.966, 17.227], [0.988, 0.608, 18.21], [9.687, 6.54, 17.664], [10.236, -0.102, 14.397], [9.482, 5.647, 16.235], [0.818, 5.489, 18.235], [6.551, 8.093, 18.328], [2.413, 1.301, 17.45], [6.017, 3.256, 13.697], [2.118, 3.046, 17.533], [2.612, 4.796, 15.689]]}, "run_times": ["melt and quench of 2 cells with the learned potential PET-MAD, 64 runs (175 atoms): 3,344 to 6,126 s each on 4 vCPUs (AMD EPYC, Intel Xeon).", "r²SCAN relaxation, 128 runs (175 atoms): 108 to 1,922 s each on 16 vCPUs (AMD EPYC, Intel Xeon).", "HSE06 single point, 3 runs (175 atoms): 608 to 1,364 s each on 16 vCPUs (AMD EPYC, Intel Xeon)."]}